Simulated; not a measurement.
{"property": "XPS core-level shifts at a defect", "host": "β-Ga₂O₃", "formula": "Ga2O3", "space_group": "C2/m", "defect": "Hf on a site of Ga next to Li on a site of Ga", "symbol": "Hf_Ga–Li_Ga(-1)", "charge": -1, "series": ["Core-level shifts of Hf in β-Ga₂O₃", "Core-level shifts of Li in β-Ga₂O₃", "Core-level shifts of the host's atoms around a guest on a site of Ga next to Li on a site of Ga in β-Ga₂O₃"], "method": "Every value is calculated by DFT, and not measured, in the plane-wave PAW program VASP 6.6.1. The cell has 170 sites, on a lattice from r²SCAN in our DFT code, with one mean-value k-point, a cutoff of 410 eV, a finer grid for the density than usual and the PAW files Ga_d_GW, Hf_sv_GW, Li_GW and O. The start is the lowest state of this charge in an earlier search of many sites, shapes and spins, in r²SCAN and HSE06. Its relaxation is in the meta-GGA r²SCAN, as a closed shell. That state's bonds, charges and core levels are used to choose at most three atoms, within 5.5 Å of the defect. On that structure, r²SCAN, the screened hybrid HSE06 and the GGA PBEsol give each one's binding energy as the difference of two total energies (ΔSCF), without and with a whole core hole. Its electron leaves the cell, the valence electrons relax, and the atoms and the other core electrons are held. The hole has no spin, and there is no spin–orbit coupling. Such an energy holds a constant of the PAW file, so only its shift is given, from a reference in the same supercell. Our own code aligns each cell with the perfect one by its far atoms' core levels, and takes out the potential of a charged defect's images, as Kumagai and Oba's point charges (Phys. Rev. B 89, 195205) in the crystal's calculated static permittivity. Bader charges are from critic2, with the smooth valence density summed in the whole density's basins, so they can differ from all-electron ones. The warm-ups start from neutral atoms' density, which in a charged cell draws a harmless warning from VASP's mixer (BRMIX).", "definitions": "A positive shift is to a higher binding energy. It's that between two peaks of one sample, with one Fermi level, in the limit of few defects. A defect that moves the Fermi level also moves all the peaks together, which isn't counted. A charged defect's own potential is counted, with no screening by free carriers or by a nearby defect of the other sign. The initial-state part is from the Kohn–Sham core level in the ground state, and the screening part is the rest, which is negative where the electrons screen the hole better than at the reference. The final state is the one that an SCF with a closed shell reached, and there are no satellites, widths or intensities. Few atoms lie beside a dilute defect, so a shift doesn't show that its peak could be seen. A small v is a vacancy.", "lab_check": "This method missed its lab check, whose mark was a mean miss of 25%. On 36 shifts of a host's atom with one or two known bonds changed, r²SCAN's mean miss was 0.63 eV, or 56% of the measured shifts' mean size (59% in HSE06 and 52% in PBEsol). Of the 34 that were measured at 0.3 eV or more, it gave 33 the right sign and 1 almost no shift, but it gave the smaller shift of Si–H in silicon the wrong sign. All are lines of O, C, Si, Ge or As, so no metal's line was checked, and none was measured at a lone defect in a bulk crystal. They are of the same bond at a surface, at an interface or in a film, where its strain, screening and charge differ. Our shift was too large in 13 of the 14 where our defect was charged (mostly O–H), and too small in 15 of the 22 where it was neutral. On 6 shifts between two forms of a guest, mostly in heavily doped or implanted samples, r²SCAN's mean miss was 2.55 eV (89%), with every sign right. Most of that miss is from two shifts in SiO₂ between forms of opposite charge, which it made about 2.5 times too large.", "known_error": "In our tests in r²SCAN, a cell about twice as large moved 35 shifts at 16 charged defects by a mean 0.02 eV (1.5% of their mean size) and at most 0.08, and 12 shifts at 6 neutral ones by a mean 0.04 eV (6%) and at most 0.15, at a deep defect in silicon. A cutoff of 600 eV with harder PAW files for the light elements moved 20 shifts by a mean 0.01 eV (0.7%). Like atoms' core levels in the perfect cells differ by up to 0.04 eV, and mostly by under 0.01, so a shift of under 0.1 eV means little. Searching 61 defects again, with three times the random moves, found a lower state at 7 of their 183 stable charges (4%).", "notes": ["In our tests on a few gas molecules, this PAW file for Hf, with its frozen core, made Hf 4f shifts from the HfO₂ molecule's line about 0.3 eV (19%) larger than all-electron ΔSCF's in PySCF."], "lines": [{"line": "Hf 4f", "atom": "Hf1", "which": "the defect's own Hf", "neighbours_in_r²SCAN": "6 O at 1.94 to 2.24 Å", "Bader_charge_in_r²SCAN_e": 2.62, "against": "the line of Hf_Ga(+1) in the same crystal", "shift_eV": {"r²SCAN": -1.1, "HSE06": -1.12, "PBEsol": -1.05}, "agreement_between_methods": "The three methods agree on the sign. They span 0.07 eV, or 6% of their mean size.", "parts_in_r²SCAN_eV": {"initial_state": -1.12, "screening": 0.02}, "alignment_and_images_included_in_r²SCAN_eV": -0.68, "reference_sites_in_r²SCAN": [{"neighbours": "6 O at 2.01 to 2.15 Å", "Bader_charge_e": 2.65}]}, {"line": "Li 1s", "atom": "Li2", "which": "the defect's own Li", "neighbours_in_r²SCAN": "6 O at 1.96 to 2.36 Å", "Bader_charge_in_r²SCAN_e": 0.87, "against": "the line of Li_Ga(-2) in the same crystal", "shift_eV": {"r²SCAN": 0.56, "HSE06": 0.56, "PBEsol": 0.55}, "agreement_between_methods": "The three methods agree on the sign. They span 0.01 eV, or 2% of their mean size.", "parts_in_r²SCAN_eV": {"initial_state": 0.58, "screening": -0.02}, "alignment_and_images_included_in_r²SCAN_eV": 0.38, "reference_sites_in_r²SCAN": [{"neighbours": "6 O at 1.98 to 2.26 Å", "Bader_charge_e": 0.87}]}, {"line": "O 1s", "atom": "O3", "which": "the O whose bonds the defect changes most, or one of several such, which is on or near a site of its own, 1.9 Å from the nearest part of the defect", "neighbours_in_r²SCAN": "1 Ga at 1.81 Å, 1 Hf at 1.94 Å and 1 Li at 2.13 Å", "Bader_charge_in_r²SCAN_e": -1.28, "against": "the line of O on the same kind of site in the perfect crystal", "shift_eV": {"r²SCAN": -0.73, "HSE06": -0.75, "PBEsol": -0.72}, "shift_from_the_mean_line_of_all_its_sites_eV": {"r²SCAN": -0.95, "HSE06": -0.98, "PBEsol": -0.94}, "agreement_between_methods": "The three methods agree on the sign. They span 0.03 eV, or 4% of their mean size.", "parts_in_r²SCAN_eV": {"initial_state": -0.74, "screening": 0.01}, "alignment_and_images_included_in_r²SCAN_eV": -0.31, "reference_sites_in_r²SCAN": [{"share": 0.33, "neighbours": "4 Ga at 1.87 to 2.08 Å", "Bader_charge_e": -1.31, "shift_from_the_mean_eV": 0.1}, {"share": 0.33, "neighbours": "3 Ga at 1.84 to 1.94 Å", "Bader_charge_e": -1.3, "shift_from_the_mean_eV": 0.12}, {"is_this_atom's": true, "share": 0.33, "neighbours": "3 Ga at 1.84 to 1.94 Å", "Bader_charge_e": -1.3, "shift_from_the_mean_eV": -0.22}]}], "structure_in_r²SCAN": {"shape": "One Hf lies on a 6-fold site of Ga, with 6 O at 1.94 to 2.24 Å. One Li lies on a 6-fold site of Ga, with 6 O at 1.96 to 2.36 Å. Those two atoms are 3.05 Å apart. The site of Ga that holds Hf is of kind 2 of 2, which has 6 O at 1.94 to 2.07 Å in the perfect crystal. The site of Ga that holds Li is of kind 2 of 2, which has 6 O at 1.94 to 2.07 Å in the perfect crystal.", "largest_force_eV_per_Å": 0.02, "triplet_above_the_closed_shell_at_this_structure_and_k_point_eV": 3.54, "nearest_and_most_shifted_atoms": {"columns": "atom, x, y and z (Å from the defect's middle), Bader charge (e), and initial-state shift (eV; Ga 2p, Hf 4f, Li 1s and O 1s) from its own site in the perfect crystal, or for one of the defect's own atoms from its reference", "rows": ["Hf1 -0.012 1.526 -0.002 +2.62 -1.12", "Li2 0.013 -1.526 0.002 +0.87 +0.58", "O3 0.467 0.133 -1.256 -1.28 -0.74", "O4 0.488 -3.034 -1.154 -1.31 -1.38", "O5 -1.939 -1.371 -0.315 -1.30 -1.23", "O6 -2.024 1.630 -0.324 -1.32 -0.07", "O7 -0.146 0.227 1.574 -1.32 -0.78", "O8 0.329 3.223 -1.149 -1.32 -0.14", "O9 1.942 -1.381 0.843 -1.31 -1.05", "O10 1.968 1.684 0.737 -1.34 -0.35", "O11 -0.150 -3.048 1.499 -1.31 -1.09", "O12 -0.162 3.215 1.468 -1.34 -0.28", "Ga13 0.012 -4.392 0.046 +1.99 -0.71", "Ga14 1.687 -2.903 2.117 +2.00 -0.59", "Ga15 1.731 0.061 2.178 +2.00 -0.44", "Ga16 -0.100 -2.938 -2.840 +1.89 -0.59"]}, "references": {"Hf_Ga(+1)": "One Hf lies on a 6-fold site of Ga, with 6 O at 2.01 to 2.15 Å. The site of Ga that holds Hf is of kind 2 of 2, which has 6 O at 1.94 to 2.07 Å in the perfect crystal.", "Li_Ga(-2)": "One Li lies on a 6-fold site of Ga, with 6 O at 1.98 to 2.26 Å. The site of Ga that holds Li is of kind 2 of 2, which has 6 O at 1.94 to 2.07 Å in the perfect crystal."}, "primitive_cell_Å": ["0.0000 3.0398 0.0000", "-1.3888 0.0000 5.6410", "6.1283 -1.5199 0.0022"], "supercell_matrix": [[-2, -2, -1], [-4, 1, 0], [1, -1, -2]], "nearest_image_Å": 12.6}, "run_times": ["r²SCAN relaxation in VASP, with core levels and a triplet's single point, 3 runs (170 atoms): 1,563 to 3,642 s each on 16 vCPUs (AMD EPYC, Intel Xeon).", "r²SCAN relaxation of the perfect cell in VASP, with core levels (170 atoms): 1,010 s on 16 vCPUs (AMD EPYC).", "r²SCAN single point in VASP, and its Bader charges in critic2, 4 runs (170 atoms): 614 to 933 s each on 16 vCPUs (AMD EPYC).", "r²SCAN single points without a core hole and with each, in VASP, from a semilocal warm-up, 4 runs (170 atoms): 1,127 to 2,292 s each on 16 vCPUs (AMD EPYC, Intel Xeon).", "HSE06 single point without a core hole, in VASP, from a semilocal warm-up, 4 runs (170 atoms): 2,408 to 2,858 s each on 16 vCPUs (AMD EPYC).", "HSE06 single point with a core hole, in VASP, from a semilocal warm-up, 8 runs (170 atoms): 2,375 to 3,455 s each on 16 vCPUs (AMD EPYC, Intel Xeon).", "PBEsol single points without a core hole and with each, in VASP, from a semilocal warm-up, 4 runs (170 atoms): 421 to 1,105 s each on 16 vCPUs (AMD EPYC).", "PBEsol single point without a core hole, in VASP, from a semilocal warm-up (170 atoms): 371 s on 16 vCPUs (AMD EPYC)."]}